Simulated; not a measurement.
{"formula": "NbCr3Ga2C2", "space_group": "P3m1", "property": "optical response and colour of a metal", "method": {"name": "r²SCAN", "program": "dft", "known_error": "In our tests on 21 metals, its reflectance near 633 nm missed the measured one by 4 percentage points in the median, but by 19 to 28 in copper, TiN and AuAl₂, and in an earlier test by 38 in VN."}, "notes": ["The spectrum is that of independent particles, without local fields or spin–orbit coupling. The free electrons' damping isn't calculated, but taken as 0.1 eV. The transitions between bands are smeared by 0.1 eV, and their lifetimes, which would smooth peaks and dips, are left out.", "A reflectance is a flat surface's at normal incidence, and the colour is that of its mirror reflection in daylight. They and ε are means over polarisations. The film is free-standing and has that mean ε, and the sunlight is AM1.5G. The sphere is far smaller than the wavelength, and a value for a range is a mean over photon energy. The dip is the lowest clear local minimum from 390 to 750 nm, and its place is only rough.", "These are the figures of the magnetic order that is given, and can change much with that order. The plasma energy and colour can be far off if the moments are false.", "The lowest plasmon is taken as the first energy at which ε₁ rises through zero with an ε₂ under 2, or under 5 if that zero is sharp. The strongest peak of energy loss can lie far higher. Over 8 eV ε₁ often grazes zero, so the plasmon can be many eV wide, and another zero could have counted. Its energy hasn't been tested against measurement.", "The remaining notes are on the crystal's structure and ground state.", "r²SCAN puts the magnetic metals Cr, Fe and Co too low in energy beside many of their compounds, so one that has been made can seem unstable, most of all where that element is among its competing phases.", "r²SCAN can give a metal moments that are too large, or that the real one lacks, and can choose the wrong order."], "caution": "The crystal's structure or ground state is in some doubt; see the notes after the results.", "values": {"unscreened_plasma_energy_of_free_electrons_eV": 2.53, "least_unscreened_plasma_energy_over_polarisations_eV": 0.96, "polarisation_of_plasmon_and_onset": "across c", "lowest_plasmon_eV": 19.14, "interband_onset_eV": null, "reflectance_percent": {"450 nm": 47, "550 nm": 52, "633 nm": 51, "650 nm": 50}, "permittivity_at_633_nm": {"ε1": 9.9, "ε2": 23}, "dip_in_reflectance": {"wavelength_nm": 700, "reflectance_percent": 48}, "interband_ε2": {"0.5 eV": 33, "0.75 eV": 39, "1 eV": 47, "1.25 eV": 33, "1.5 eV": 25, "2 eV": 24, "3 eV": 16, "5 eV": 13}, "colour_CIELAB": {"L*": 77, "a*": 0, "b*": 4, "C*": 4}, "sunlight_absorbed_by_an_opaque_piece_percent": 46, "daylight_through_a_10_nm_film_percent": 21, "width_of_hyperbolic_range_eV": 0.0, "absorption_of_a_small_sphere_in_water_um2_per_um3": {"400 to 700 nm": 12, "700 to 1350 nm": 4.7}, "mean_interband_ε2_from_800_to_2500_nm": 36}, "structure": {"cell": {"a": 3.011, "c": 12.846}, "sites": [["Nb", "1a", 0, 0, 0], ["Cr", "1a", 0, 0, 0.3383], ["Cr", "1b", "1/3", "2/3", 0.4969], ["Cr", "1b", "1/3", "2/3", 0.8203], ["Ga", "1a", 0, 0, 0.6589], ["Ga", "1b", "1/3", "2/3", 0.174], ["C", "1c", "2/3", "1/3", 0.4175], ["C", "1c", "2/3", "1/3", 0.8942]], "relaxed_in": "r²SCAN", "starting_structure": "a calculated one from the Open Quantum Materials Database"}, "ground_state": {"method": "r²SCAN", "program": "dft", "energy_above_hull_meV_per_atom": 37, "magnetic_order": "ferrimagnetic", "kind_of_order_is_decided_in_this_method": false}, "notes_on_the_results": {"notes": ["The free electrons' plasma energy is 2.53 eV (3.0 across c and 1.0 along c). The plasmon is given for light polarised across c, where the crystal conducts best. That polarisation's ε₁ first rises through zero at 0.41 eV, but with an ε₂ of 47 that is too damped to count as a plasmon. The lowest zero that is sharp, or has little loss, is the plasmon at 19.14 eV.", "Up to 8 eV, the mean ε₂ of the transitions between bands has local peaks of 47 at 1.0 eV, 25 at 2.0 eV and 17 at 4.7 eV. For light polarised across c, the ε₂ of the transitions between bands is already over 1 at 0.3 eV, the lowest energy that is looked at, so no onset is given. A clear window, in which it stays under 1 just above the plasmon, is looked for only where the plasmon lies under 5 eV.", "At 633 nm, depending on the polarisation, it reflects 54% across c and 47% along c, a contrast of 6 points by the unrounded values.", "Between 0.5 and 5 eV, a small sphere of it in water absorbs with its most prominent peak at 4.00 eV, where its cross-section for each volume is 29 μm² per μm³ and ε is 2.7 + 11i for the polarisation that absorbs most. By 5 eV that cross-section has risen further, to 40. The sphere's plasmon needs ε₁ near −3.5 and a small ε₂.", "From 0.3 eV, the lowest energy that is looked at, to 0.40 eV, ε₁ is negative for one polarisation and positive for another, and that is the widest of several such stretches. But to count as hyperbolic it has to be larger in size than ε₂ in both, and no such range is 0.05 eV wide. Within that stretch it comes nearest at 0.30 eV, where ε is −33 + 63i across c and 47 + 28i along c.", "The remaining notes are on the crystal's structure and ground state.", "The magnetic order is undecided, since the lowest states are too close to rank with confidence."]}, "run_times": {"this_property": ["r²SCAN single point with independent-particle optics (8 atoms, 972 k-points, 99 bands, k·p interpolation between the k-points, spin-polarised): 53 s on 16 vCPUs (AMD EPYC)."]}}